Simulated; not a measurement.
{"formula": "ZrCr2", "space_group": "I4_1/amd", "property": "electric field gradients and quadrupole couplings", "method": {"name": "r²SCAN", "program": "dft", "known_error": "In our tests on 74 crystals, none a known magnet or with a U, 83 quadrupole couplings lay typically 10% from the measured ones, but small ones can be far off, and in four salts with nearly degenerate d orbitals Fe's Mössbauer splittings were mostly 1.6 to 3 times too large."}, "notes": ["The gradients are for atoms at rest. Vzz is the tensor's principal value of largest size. A coupling is the size of eQVzz/h, for the isotope's tabulated quadrupole moment Q (Stone, IAEA, INDC(NDS)-0833, 2021).", "The gradients are those of the magnetic state, whose order, uneven filling of the orbitals or slight distortion can give a site a gradient or an asymmetry that the structure's symmetry forbids. Where it makes a site's atoms differ, the largest is given. An NQR line leaves out the hyperfine field of that order, which would split it.", "The remaining notes are on the crystal's structure and ground state.", "r²SCAN puts the magnetic metals Cr, Fe and Co too low in energy beside many of their compounds, so one that has been made can seem unstable, most of all where that element is among its competing phases.", "r²SCAN can give a metal moments that are too large, or that the real one lacks, and can choose the wrong order.", "r²SCAN's large moments on Cr made several metals' volumes over 5% too large in our tests."], "caution": "Some of these results are doubtful; see the notes after them.", "values": {"sites": {"Zr": {"Vzz_1e21_V_per_m2": 2.27, "asymmetry": 0.0, "isotope": "91Zr", "quadrupole_coupling_size_MHz": 9.66, "highest_NQR_line_MHz": 2.9}, "Cr": {"Vzz_1e21_V_per_m2": -2.53, "asymmetry": 0.76, "Vzz_axis": "towards a neighbouring Cr", "isotope": "53Cr", "quadrupole_coupling_size_MHz": 9.18, "highest_NQR_line_MHz": 5.01}}}, "structure": {"origin_choice": 2, "cell": {"a": 5.372, "c": 6.942}, "sites": [["Zr", "4a", 0, 0.75, 0.125], ["Cr", "8d", 0, 0, 0.5]], "relaxed_in": "r²SCAN", "starting_structure": "a measured one from the Crystallography Open Database"}, "ground_state": {"method": "r²SCAN", "program": "dft", "energy_above_hull_meV_per_atom": 119, "magnetic_order": "antiferromagnetic"}, "notes_on_the_results": {"notes": ["By Löwdin's projections, Cr's d orbitals hold 5.07 electrons, and dxy + dx²−y² − (dxz + dyz)/2 − dz² is −0.02, with z along the axis of Vzz. These counts move charge from anions to cations, so they compare only between sites with like neighbours, and to about 0.03 electron. A positive imbalance makes Vzz more positive, but uneven p orbitals, which aren't counted, often outweigh it.", "At Zr, a coarser mesh of k-points may change the gradient by up to a quarter, or by 0.04 × 10²¹ V/m² where it is small.", "The remaining notes are on the crystal's structure and ground state.", "Its volume ends 7% larger than in the measured structure from which it began, which is beyond the usual error.", "The crystal's relaxation began in space group Fd-3m with 6 atoms in the primitive cell, and didn't keep that symmetry."]}, "run_times": {"this_property": ["r²SCAN single point with electric field gradients, 2 runs (6 atoms, spin-polarised): 24 s (2,000 k-points) and 40 s (16×16×16 k-mesh) on 16 vCPUs (AMD EPYC).", "r²SCAN single point (6 atoms, 10×10×10 k-mesh, spin-polarised): 61 s on 16 vCPUs (Intel Xeon).", "Together these used 33 vCPU-minutes."]}}